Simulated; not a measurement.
{"formula": "VMnAs2", "space_group": "Pnnm", "property": "electric field gradients and quadrupole couplings", "method": {"name": "r²SCAN", "program": "dft", "known_error": "In our tests on 74 crystals, none a known magnet or with a U, 83 quadrupole couplings lay typically 10% from the measured ones, but small ones can be far off, and in four salts with nearly degenerate d orbitals Fe's Mössbauer splittings were mostly 1.6 to 3 times too large."}, "notes": ["The gradients are for atoms at rest. Vzz is the tensor's principal value of largest size. A coupling is the size of eQVzz/h, for the isotope's tabulated quadrupole moment Q (Stone, IAEA, INDC(NDS)-0833, 2021).", "The gradients are those of the magnetic state, whose order, uneven filling of the orbitals or slight distortion can give a site a gradient or an asymmetry that the structure's symmetry forbids. Where it makes a site's atoms differ, the largest is given. An NQR line leaves out the hyperfine field of that order, which would split it.", "The remaining notes are on the crystal's structure and ground state.", "r²SCAN can give a metal moments that are too large, or that the real one lacks, and can choose the wrong order."], "caution": "Some of these results are doubtful; see the notes after them.", "structure": {"cell": {"a": 5.84, "b": 6.53, "c": 3.563}, "sites": [["V", "2a", 0, 0, 0], ["Mn", "2d", 0, 0.5, 0.5], ["As", "4g", 0.2453, 0.3292, 0]], "relaxed_in": "r²SCAN", "starting_structure": "a guess, made by putting other elements into another crystal's structure, and relaxing or resizing it with learned potentials"}, "values": {"sites": {"V": {"Vzz_1e21_V_per_m2": -3.07, "asymmetry": 0.76, "isotope": "51V", "quadrupole_coupling_size_MHz": 3.86, "highest_NQR_line_MHz": 0.776}, "Mn": {"Vzz_1e21_V_per_m2": -3.64, "asymmetry": 0.46, "isotope": "55Mn", "quadrupole_coupling_size_MHz": 29.1, "highest_NQR_line_MHz": 8.4}, "As": {"Vzz_1e21_V_per_m2": -7.74, "asymmetry": 0.77, "Vzz_axis": "towards a neighbouring V", "isotope": "75As", "quadrupole_coupling_size_MHz": 58.2, "highest_NQR_line_MHz": 31.9}}}, "ground_state": {"method": "r²SCAN", "program": "dft", "energy_above_hull_meV_per_atom": 9, "magnetic_order": "ferromagnetic"}, "notes_on_the_results": {"notes": ["By Löwdin's projections, As's p orbital along the axis of Vzz holds 1.38 electrons, and the two across it 1.30 each on average. These counts move charge from anions to cations, so they compare only between sites with like neighbours, and to about 0.03 electron. In our tests an imbalance of under 0.2 electron followed the gradient poorly.", "At V and Mn, a coarser mesh of k-points may change the gradient by up to a quarter, or by 0.04 × 10²¹ V/m² where it is small."]}, "run_times": {"this_property": ["r²SCAN single point with electric field gradients, 2 runs (8 atoms, spin-polarised): 48 s (1,344 k-points) and 1.9 min (2,880 k-points) on 16 vCPUs (AMD EPYC).", "r²SCAN single point (8 atoms, 660 k-points, spin-polarised): 39 s on 16 vCPUs (AMD EPYC).", "Together these used 53 vCPU-minutes."]}}